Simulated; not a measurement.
{"formula": "Pt2TeSe3", "space_group": "C2/m", "property": "infrared spectrum", "method": {"name": "r²SCAN+rVV10, from the harmonic vibrations at Γ and the Born charges, with the response to a field in r²SCAN", "program": "dft", "known_error": "In our tests of r²SCAN on 200 measured infrared and Raman lines of 41 crystals, half of the frequencies were within 1.6% and nine in ten within 7%, soft ones worst, but no intensity was compared with a measurement."}, "notes": ["By symmetry, the optical modes are 12Ag + 6Bg, seen in Raman spectra alone; and 5Au + 10Bu, seen in infrared spectra alone.", "Only a few kinds of bond are examined in naming a mode's motion, so it may also stretch others.", "The lines are at their harmonic, transverse frequencies. Stability away from Γ wasn't calculated. Intensities are areas, averaged over directions and for a mole of the formula as it's written. A relative one has the largest as 100, and is null where symmetry forbids the line. Brackets give the direction of the field that is absorbed. Only the main shares of the kinetic energy are given.", "The remaining notes are on the crystal's structure and ground state.", "Without spin–orbit coupling, a narrow gap in r²SCAN+rVV10 of a compound of Sb, Te, Hg or Tl can be too wide as well as too narrow."], "caution": "Some of these results are doubtful; see the notes after them.", "values": {"infrared_active_lines": 15, "strongest_line_cm-1": null}, "structure": {"cell": {"a": 15.853, "b": 3.764, "c": 13, "beta": 131.43}, "sites": [["Pt", "4i", 0.2456, 0, 0.1201], ["Pt", "4i", 0.253, 0, 0.6249], ["Te", "4i", 0.1233, 0, 0.1916], ["Se", "4i", 0.1472, 0, 0.7079], ["Se", "4i", 0.362, 0, 0.5468], ["Se", "4i", 0.3615, 0, 0.0506]], "relaxed_in": "r²SCAN+rVV10", "starting_structure": "a calculated one from the Alexandria database"}, "ground_state": {"method": "r²SCAN+rVV10", "program": "dft", "energy_above_hull_meV_per_atom": 34, "magnetic_order": "none"}, "notes_on_the_results": {"notes": ["In r²SCAN+rVV10 the gap is only 0.11 eV, under the 0.3 eV that we ask of an infrared spectrum. So the spectrum's numbers are only as calculated, and none but the number of lines counts as a value.", "The Born charges, as means over directions and each element's atoms, are 1.50 for Pt, −0.02 for Te and −1.00 for Se. A line's dipole needn't follow from the mean Born charges, since their principal values run from −0.21 to 2.70 for Pt, from −0.40 to 0.46 for Te and from −1.82 to 0.25 for Se.", "Spin–orbit coupling more than halves the gap in r²SCAN+rVV10, so these values, which leave it out, may be far off."]}, "run_times": {"this_property": ["r²SCAN+rVV10 finite-difference Γ-point phonons with their ground state (12 atoms, 120 k-points): 8.3 min on 16 vCPUs (Intel Xeon).", "r²SCAN DFPT permittivity and Born charges with their ground state (12 atoms, 120 k-points, further k-points of its own for the field's response): 5.9 min on 16 vCPUs (Intel Xeon).", "Together these used 3.8 vCPU-hours."]}}